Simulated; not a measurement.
{"formula": "Rb2SrNpTe4", "space_group": "P2/m", "property": "Bader charges", "method": {"name": "r²SCAN+rVV10, with Bader's analysis of the density", "program": "our DFT code", "known_error": "In our tests on over 100 crystals, our DFT code's and VASP's mean charges of an element differed by 0.01 e in the median, and by about 0.3 e at most, in perchlorates, where our DFT code's match a calculation with all the electrons."}, "notes": ["Sites are numbered by element in the order of the structure's list, and are given only where an element's atoms differ by 0.05 e or more.", "A Bader charge is not an oxidation state: in a salt it's usually smaller, and in an alloy it also counts how the atoms share the space.", "Our own script averages the atoms' charges, and gives any maximum of the density on a bond between two like atoms of a non-metal or metalloid to those atoms.", "The values leave out spin–orbit coupling.", "The remaining notes are on the crystal's structure and ground state.", "A partly filled 5f shell has several states in r²SCAN, and a calculation can end in one that is up to 0.1 eV per atom above the lowest, with another gap and another ranking of the magnetic orders.", "The ground state's moments on neptunium are the spins alone, without the orbital moments that spin–orbit coupling brings. The real moments on neptunium, and their order, may be quite different, or they may vanish.", "r²SCAN+rVV10 can choose the wrong magnetic order, or give one to a crystal that really has none."], "caution": "The crystal's structure or ground state is in some doubt; see the notes after the results.", "structure": {"cell": {"a": 8.182, "b": 4.633, "c": 8.732, "beta": 107.2}, "sites": [["Rb", "1a", 0, 0, 0], ["Rb", "1e", 0.5, 0.5, 0], ["Sr", "1f", 0, 0.5, 0.5], ["Np", "1g", 0.5, 0, 0.5], ["Te", "2m", 0.2588, 0, 0.7069], ["Te", "2n", 0.2823, 0.5, 0.2983]], "relaxed_in": "r²SCAN+rVV10", "starting_structure": "a calculated one from the Alexandria database"}, "values": {"mean_charges_e": {"Rb": 0.78, "Sr": 1.47, "Np": 1.76, "Te": -1.2}, "charges_of_unlike_sites_e": {"Te1": -1.22, "Te2": -1.17}, "mean_basin_volumes_Å3": {"Rb": 30.5, "Sr": 20.5, "Np": 23.1, "Te": 52.9}}, "ground_state": {"method": "r²SCAN+rVV10", "program": "our DFT code", "energy_above_hull_meV_per_atom": 48, "magnetic_order": "antiferromagnetic"}, "notes_on_the_results": {"notes": ["The remaining notes are on the crystal's structure and ground state.", "In r²SCAN+rVV10, a gap as narrow as this crystal's is often half the real one, or less."]}, "run_times": {"this_property": ["Our DFT code, r²SCAN+rVV10 single point with Bader charges (16 atoms, 70 k-points, spin-polarised): 71 s on 16 vCPUs (Intel Xeon)."]}}